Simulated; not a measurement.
{"formula": "CoTa8Se8", "space_group": "Pnma", "property": "magnetic ground state among collinear orders", "method": {"name": "r²SCAN", "program": "dft", "known_error": "On metals of V to Ni other than oxides and halides in our tests, it told rightly whether a magnet has a net moment or is an antiferromagnet in 82 of 96, made strong magnets' net moments 14% too large on average, and gave moments to 13 of 22 that have no magnetic order. Its competing phases and elements may have used any of our builds. Put on one zero, their energies agreed within 0.13 meV per atom in nine of ten, but about one magnetic run in fifty ended in another state."}, "notes": ["The moments are spins alone, and a site's is that within a sphere whose radius is about 0.4 of its atom's shortest bond.", "A label such as Ta3 counts that element's sites, in the structure's order.", "The values with spin–orbit coupling rest on a further run, with no atom moved and the spins started along c. All the others leave it out.", "Plain r²SCAN's moments in the antiferromagnetic metals that we tested were about right where the measured ones are large, but 1 to 2 μB too high where those are about 2 μB or less. Plain r²SCAN also gives moments, small or large, to many metals that have no magnetic order."], "caution": "Some of these results are doubtful; see the notes after them.", "values": {"magnetic_order": "antiferromagnetic", "kind_of_order_is_decided_in_this_method": true, "net_moment_μB_per_formula_unit": 0.0, "site_moments_μB": {"Co": [0.71, -0.71], "Ta3": [0.09, -0.09], "Ta8": [0.04, -0.04]}, "with_spin_orbit": {"sizes_of_spin_moments_μB": {"Co": 0.7}}, "without_it_on_the_same_k_points": {"sizes_of_spin_moments_μB": {"Co": 0.7}}, "list_of_orders": [{"order": "the ground state's order (spins opposed in all of the Co–Co pairs at 3.45 Å and none at 11.51 Å)", "energy_meV_per_magnetic_atom": -4.4}, {"order": "spins opposed in all of the Co–Co pairs at 3.45 Å and all at 11.51 Å (0.5 μB on Co)", "energy_meV_per_magnetic_atom": -4.3}, {"order": "spins opposed in all of the Co–Co pairs at 3.45 Å and half at 11.51 Å (0.5 μB on Co)", "energy_meV_per_magnetic_atom": -3.8}, {"order": "no moments", "energy_meV_per_magnetic_atom": 0}]}, "structure": {"cell": {"a": 22.833, "b": 3.441, "c": 17.065}, "sites": [["Co", "4c", 0.0569, 0.25, 0.2063], ["Ta", "4c", 0.0143, 0.25, 0.8352], ["Ta", "4c", 0.0444, 0.25, 0.0386], ["Ta", "4c", 0.1676, 0.25, 0.2896], ["Ta", "4c", 0.2472, 0.25, 0.5445], ["Ta", "4c", 0.313, 0.25, 0.9341], ["Ta", "4c", 0.3774, 0.25, 0.6549], ["Ta", "4c", 0.4396, 0.25, 0.816], ["Ta", "4c", 0.4514, 0.25, 0.1977], ["Se", "4c", 0.0286, 0.25, 0.5889], ["Se", "4c", 0.1004, 0.25, 0.4218], ["Se", "4c", 0.1161, 0.25, 0.7652], ["Se", "4c", 0.1615, 0.25, 0.0461], ["Se", "4c", 0.2642, 0.25, 0.389], ["Se", "4c", 0.2708, 0.25, 0.7076], ["Se", "4c", 0.3314, 0.25, 0.0853], ["Se", "4c", 0.4278, 0.25, 0.4291]], "relaxed_in": "r²SCAN", "starting_structure": "a calculated one from the Materials Project"}, "ground_state": {"method": "r²SCAN", "program": "dft", "energy_above_hull_meV_per_atom": 0}, "notes_on_the_results": {"notes": ["By their coarse meshes of k-points, the list's energies can be several meV off.", "Spins are opposed in all of the Co–Co pairs at 3.44 Å. The spins form (010) layers 1.7 Å apart, two up and two down. DFT often gives a metal weak moments that the real one lacks, so this one's may not be real.", "This is the lowest state found from 18 collinear starts. The list's distances and energies, per Co, are from rougher runs with fewer k-points, on the structure relaxed from parallel spins. With the two compared states relaxed and with the full k-points, this state lies 7.3 meV per Co below the state without moments."]}}